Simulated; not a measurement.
{"formula": "SrZn2", "space_group": "Imma", "property": "surface energy and work function", "of": {"face": "(1 1 0)", "terminations": ["Sr, with Zn at 0.73 Å beneath it as cut", "Zn, with Zn at 0.57 Å beneath it as cut"]}, "method": {"name": "r²SCAN on a slab", "program": "dft", "known_error": "In our r²SCAN tests, work functions were 0.2 eV too low on average and up to 0.7 (37 faces of 16 crystals), and five elements' mean surface energies within 21% of measurement; compounds' are untested."}, "notes": ["The surface stress is rough: in our test on one face of a metal, it went from 0.8 to 1.9 N/m with the mesh and the thickness.", "The cut breaks 28.9 Sr–Zn (3.21 to 3.52 Å), 8.7 Zn–Zn (2.73 to 2.77 Å) and 2.9 Sr–Sr (3.81 Å) bonds per nm², for the two new faces together.", "The slab's two sides differ, so its energy and stress are their means, and any pair of numbers is in the order of the terminations.", "The slab is bare and stoichiometric. A learned potential (PET-OMat) chose its cut and starting positions, from which r²SCAN relaxed it, with its middle held. A reconstruction may have been missed, and no other thickness was tried."], "values": {"mean_surface_energy_J_per_m2": 0.86, "work_function_eV": [2.51, 3.39], "mean_tensile_surface_stress_averaged_over_directions_N_per_m": 0.2, "outer_atoms_move_out_from_slab_middle_A": [{"Sr": 0.1}, {"Zn": -0.43}]}, "structure": {"cell": {"a": 4.753, "b": 7.712, "c": 7.637}, "sites": [["Sr", "4e", 0, 0.25, 0.0548], ["Zn", "8h", 0, 0.0703, 0.6624]], "relaxed_in": "r²SCAN", "starting_structure": "a measured one from the Crystallography Open Database", "slab": {"atoms": 24, "thickness_A": 16.2, "surface_cell": {"a": 5.92, "b": 5.92, "gamma": 80.3}}}, "ground_state": {"method": "r²SCAN", "program": "dft", "energy_above_hull_meV_per_atom": 0, "magnetic_order": "none"}, "notes_on_the_results": {"notes": ["Another cut of this face gives 0.87 J/m², as the mean of its two sides.", "Another cut of this face gives 0.91 J/m²."]}, "run_times": {"this_property": ["The learned potential PET-OMat, first guess at the structure, which DFT may not use (6 atoms): 11 s on 4 vCPUs (AMD EPYC).", "The learned potential PET-OMat, screening and relaxations of candidate slabs, 3 runs (at most 112 atoms): from 31 s (1 face) to 3.2 min (12 faces) on 16 vCPUs, summing to 4.2 min.", "r²SCAN relaxation in a fixed cell, 7 runs (cell with vacuum): from 20 s (18 atoms, 64 k-points, 5 steps) to 5.7 min (48 atoms, 28 k-points, 11 steps) on 16 vCPUs (AMD EPYC), summing to 14 min.", "r²SCAN single point, 13 runs: from 15 s (6 atoms, 12×12×12 k-mesh) to 3.5 min (48 atoms, 50 k-points, cell with vacuum) on 16 vCPUs (AMD EPYC), summing to 14 min.", "Together these used 8.5 vCPU-hours.", "These runs were for 7 cuts of its faces together."]}}